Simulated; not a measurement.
{"subject": "A step of wet etching: the Si–Si bond of SiH–Si across the dimer of a nine-atom cage cut from Si(100) and capped with H, attacked in water by water, with 3 further water molecules", "context": "The cluster is a free molecule that stands for one site of silicon, with no lattice to hold it. The etchant is met in rinses and every aqueous bath. Clusters and etchants are crossed systematically, so this needn't be a workable etch, and one step's rate isn't a film's etch rate.", "cluster_smiles": "[SiH2]1[SiH]2[SiH2][SiH:1]3[SiH2][SiH]1[SiH2][SiH:2]3[SiH2]2", "etchant_smiles": "[OH2:3]", "numbered_atoms": "1 is the centre, 2 leaves it, and 3 or an atom like it attacks. Protons on N, O, S and halogens are free to move, so the names are of the starting forms.", "total_charge": 0, "method": {"search": "A learned potential (OrbMol-v2), with a correction for the solvent that we fitted to DFT, searched at random for the complexes, intermediates and saddles, with protons passing directly or by way of the other molecules. It kept only paths on which the named etchant breaks the named bond, though a water may bind the centre too, and which leave the cluster's other bonds whole. So an attack by another of the molecules, on another bond or on a capping group may be faster. Most of that search ran on a quicker network that we taught to copy the potential, which then refined the lowest. All structures are closed shells, so no path by way of radicals, or of the solid's own electrons and holes, was searched.", "structures_and_vibrations": "B3LYP-D4 in PySCF, in a C-PCM continuum of water with SMD's radii (but at least 2 Å for metals), then converged the lowest candidates, followed each saddle downhill to both its ends by relaxations in short steps, and gave the vibrations, by differences of its forces. Its basis is def2-SVP on H to F, and def2-TZVP on heavier atoms without the main groups' f functions, with diffuse functions on N, chalcogens and halogens. Every structure, vibration and energy here is from DFT or beyond. ", "energies": "Final energies are single points by PySCF, in the def2-TZVPD basis with density fitting, in SMD's continuum of water at 25 °C, with SMD18's radii for Br and I and at least 2 Å for each metal. Elements past Kr have def2's scalar-relativistic core potentials, and there is no other relativity, no spin–orbit coupling and no counterpoise correction. The second continuum is C-PCM, with 1.2 times the van der Waals radii (1.32 Å for H, and at least 2.4 Å for metals) and no surface tensions. The values in a vacuum are on the same structures. There most ions with two or more negative charges don't bind their last electrons, which only the basis holds in. CCSD(T) is a composite estimate of its basis limit in a vacuum, with ωB97M-V's solvation energy added: Hartree–Fock in quadruple zeta, MP2's correlation extrapolated from triple and quadruple zeta (both by PySCF), and Psi4's DLPNO-CCSD(T) less its local MP2 in triple zeta, with its normal cut-offs, but for a tight one on pairs and looser ones on triples. The bases are jun-cc-pV(n+d)Z for H, B to F and Al to Cl, cc-pwCVnZ for the d block, and aug-cc-pwCVnZ less its highest diffuse shell for the heavier p block, with core potentials from Cu on. The d block's outer cores and the heavier p block's d shells are correlated, and other cores are frozen. On 14 small reactions of ours, the local approximation was 0.014 eV (0.6% of their mean size) from canonical CCSD(T) on average, and at most 0.04 eV (3%), and bound every complex a little too weakly.", "charges_and_bond_orders": "Charges, Wiberg's bond orders (both in intrinsic atomic orbitals) and frontier levels are ωB97M-V's in SMD. Atoms are numbered by their lines in that point's own structure, and angles are in degrees.", "free_energies": "A free energy adds to each method's energy the zero-point and thermal terms of a rigid rotor and harmonic oscillator, with Grimme's free-rotor entropy for soft modes, at 1 mol/L. Each state is the lowest arrangement that was found for it, with no symmetry number or entropy of conformers, so values are for one bond. Changes of conformer and of hydrogen bonds, the moves of protons away from an intermediate's centre or within the reactants' and products' complexes, and a metal's uptake of water are all taken to be fast.", "barriers_and_rates": "The barrier is the largest rise in free energy along the path, from the separate reactants, their complex, or any intermediate that is reached before that rise's top. B3LYP-D4, with estimated thermal terms, judges which minima off the path are so reached. But where such a minimum seemed deep enough to raise the barrier, and its way in lay within about 30 kJ/mol of that top, ωB97M-V at 25 °C settles it for all methods. Every method's barrier is along the path that is lowest by ωB97M-V, which needn't be its own lowest. Rates are Eyring's, with no tunnelling or recrossing. The continuum is that of pure water at 25 °C at every temperature, which is a rough stand-in for a hot or concentrated bath, and its own entropy is counted in the energy. Bringing molecules together costs a gas's entropy here, so a barrier from the separate reactants probably grows too fast with temperature, by roughly 15 kJ/mol in 100 K, and these rates give no reliable activation energy."}, "known_errors": "These calculations missed their check against measurements, in every method. On 31 measured rates of molecules in water, ωB97M-V's barriers are 13 kJ/mol (17%) off on average, which is over a hundredfold in rate. It orders 49 of 53 clearly different pairs of molecules' rates rightly, but its differences are about as far off as the measured ones are large. Against 19 etch rates of Si, Ge and their compounds, each taken as one site's barrier, it's 27 kJ/mol (30%) off, and orders only 16 of 21 clear pairs rightly, so it doesn't predict selectivities. Its 22 activation energies are 30 kJ/mol (51%) too low on average. No molecule tested an oxidation, fluoride's attack on Si, or any bond of Si or Ge but Si–O, and nothing tested HfO₂, ZrO₂, a low-k film or any III–V compound but AlN. For Si–Si and Si–H bonds, ωB97M-V's barriers are 4 kJ/mol (5%) off on average against five etch rates of silicon, in baths with no oxidant. In our own tests, three new searches in place of the one, with an earlier and less thorough way of following them up, moved 102 barriers by 4 kJ/mol (6%) on average, 13 of them by over 10, and by at most 26. Converging and vibrating the structures again in a triple-zeta basis on every atom moved 21 smaller cases' barriers by 1.2 kJ/mol (1.4%) on average, and by at most 4. The forces leave out the grid's response. Adding it, on a finer grid, moved 34 structures' free energies by 0.3 kJ/mol on average (0.4% of a typical barrier), and by at most 3.", "separate_reactants": {"about": "The zero of every level is the cluster alone at 1 mol/L, and the etchant together with its waters at 13.8 mol/L, which is pure water's 55.3 shared among such clusters, each in the continuum.", "cluster": {"centre": "Si4", "centre's_charge": 0.05, "centre's_neighbours": [{"atoms": "Si4–Si8", "group": "SiH(Si)(Si), which leaves", "length_ang": 2.376, "bond_order": 0.98, "charge": 0.04}, {"atoms": "Si4–Si3", "group": "SiH₂(Si)", "length_ang": 2.353, "bond_order": 0.99, "charge": 0.24, "angle_from_the_leaving_atom": 105}, {"atoms": "Si4–Si5", "group": "SiH₂(Si)", "length_ang": 2.353, "bond_order": 0.99, "charge": 0.24, "angle_from_the_leaving_atom": 105}, {"atoms": "Si4–H15", "group": "H", "length_ang": 1.489, "bond_order": 0.96, "charge": -0.08, "angle_from_the_leaving_atom": 114}], "highest_filled_eV": -8.945, "lowest_empty_eV": 0.28}, "etchant_with_its_waters": {"molecules": "4 H₂O", "highest_filled_eV": -11.552}}, "mechanism": "direct: no adduct of the new group was found to lie on the path", "lowest_path_found": [{"point": "the reactants' complex", "molecules": "Si₉H₁₄ + 4 H₂O", "free_energy_at_25_C_kJ_per_mol": {"ωB97M-V": 21.5, "PBE0-D3(BJ)": 19.8, "r²SCAN-D4": 21.8, "LC-ωPBE-D3(BJ)": 20.0, "ωB97M-V in C-PCM": 30.8}, "energy_without_thermal_terms_by_ωB97M-V_kJ_per_mol": -22.4, "centre": "Si4", "centre's_charge": 0.04, "centre's_neighbours": [{"atoms": "Si4–Si8", "group": "SiH(Si)(Si), which leaves", "length_ang": 2.375, "bond_order": 0.98, "charge": 0.04}, {"atoms": "Si4–Si3", "group": "SiH₂(Si)", "length_ang": 2.351, "bond_order": 0.99, "charge": 0.24, "angle_from_the_leaving_atom": 105}, {"atoms": "Si4–Si5", "group": "SiH₂(Si)", "length_ang": 2.353, "bond_order": 0.99, "charge": 0.24, "angle_from_the_leaving_atom": 105}, {"atoms": "Si4–H19", "group": "H", "length_ang": 1.489, "bond_order": 0.96, "charge": -0.08, "angle_from_the_leaving_atom": 114}]}, {"point": "saddle 1", "what": "Between the two ends of its descents, Si4–O13 forms, Si4–Si8 breaks and H35 moves from O13 to O10.", "unstable_mode_per_cm": "333i", "that_mode_mostly_changes": ["O13–H35", "O10–H35"], "free_energy_at_25_C_kJ_per_mol": {"ωB97M-V": 96.8, "PBE0-D3(BJ)": 92.0, "r²SCAN-D4": 91.8, "LC-ωPBE-D3(BJ)": 105.9, "ωB97M-V in C-PCM": 106.7}, "energy_without_thermal_terms_by_ωB97M-V_kJ_per_mol": 62.5, "centre": "Si4", "centre's_charge": 0.48, "centre's_neighbours": [{"atoms": "Si4–Si8", "group": "SiH(Si)(Si), which leaves", "length_ang": 2.874, "bond_order": 0.48, "charge": -0.24}, {"atoms": "Si4–Si3", "group": "SiH₂(Si)", "length_ang": 2.348, "bond_order": 0.97, "charge": 0.2, "angle_from_the_leaving_atom": 86}, {"atoms": "Si4–Si5", "group": "SiH₂(Si)", "length_ang": 2.344, "bond_order": 0.97, "charge": 0.21, "angle_from_the_leaving_atom": 86}, {"atoms": "Si4–O13", "group": "OH", "length_ang": 1.851, "bond_order": 0.43, "charge": -0.82, "hydrogen_bonds_accepted": 1, "angle_from_the_leaving_atom": 175}, {"atoms": "Si4–H19", "group": "H", "length_ang": 1.484, "bond_order": 0.92, "charge": -0.13, "angle_from_the_leaving_atom": 83}], "other_changing_bonds": [{"atoms": "O10–H35", "length_ang": 1.136, "bond_order": 0.49}, {"atoms": "O13–H35", "length_ang": 1.293, "bond_order": 0.35}]}, {"point": "intermediate 1", "what": "an intermediate with the bond broken and a new group on the centre", "molecules": "Si₉H₁₅O⁻ + H₃O⁺ + 2 H₂O", "free_energy_at_25_C_kJ_per_mol": {"ωB97M-V": 90.1, "PBE0-D3(BJ)": 87.3, "r²SCAN-D4": 82.0, "LC-ωPBE-D3(BJ)": 104.0, "ωB97M-V in C-PCM": 101.6}, "energy_without_thermal_terms_by_ωB97M-V_kJ_per_mol": 48.8, "centre": "Si4", "centre's_charge": 0.67, "centre's_neighbours": [{"atoms": "Si4–Si8", "group": "SiH(Si)(Si), which leaves", "length_ang": 4.004, "bond_order": 0, "charge": -0.39}, {"atoms": "Si4–Si3", "group": "SiH₂(Si)", "length_ang": 2.357, "bond_order": 0.96, "charge": 0.18, "angle_from_the_leaving_atom": 82}, {"atoms": "Si4–Si5", "group": "SiH₂(Si)", "length_ang": 2.356, "bond_order": 0.95, "charge": 0.17, "angle_from_the_leaving_atom": 87}, {"atoms": "Si4–O11", "group": "OH", "length_ang": 1.688, "bond_order": 0.71, "charge": -0.86, "hydrogen_bonds_accepted": 1, "angle_from_the_leaving_atom": 50}, {"atoms": "Si4–H19", "group": "H", "length_ang": 1.489, "bond_order": 0.93, "charge": -0.12, "angle_from_the_leaving_atom": 154}]}, {"point": "saddle 2", "what": "Between the two ends of its descents, H29 moves from O10 to O11 and H31 moves from O11 to Si8.", "unstable_mode_per_cm": "1125i", "that_mode_mostly_changes": ["O11–H31", "Si8–H31"], "free_energy_at_25_C_kJ_per_mol": {"ωB97M-V": 95.3, "PBE0-D3(BJ)": 85.8, "r²SCAN-D4": 72.6, "LC-ωPBE-D3(BJ)": 101.1, "ωB97M-V in C-PCM": 104.2}, "energy_without_thermal_terms_by_ωB97M-V_kJ_per_mol": 70.1, "centre": "Si4", "centre's_charge": 0.69, "centre's_neighbours": [{"atoms": "Si4–Si8", "group": "SiH(Si)(Si), which leaves", "length_ang": 3.948, "bond_order": 0, "charge": -0.21}, {"atoms": "Si4–Si3", "group": "SiH₂(Si)", "length_ang": 2.36, "bond_order": 0.96, "charge": 0.18, "angle_from_the_leaving_atom": 83}, {"atoms": "Si4–Si5", "group": "SiH₂(Si)", "length_ang": 2.36, "bond_order": 0.94, "charge": 0.16, "angle_from_the_leaving_atom": 87}, {"atoms": "Si4–O11", "group": "OH", "length_ang": 1.661, "bond_order": 0.77, "charge": -0.92, "hydrogen_bonds_accepted": 1, "angle_from_the_leaving_atom": 48}, {"atoms": "Si4–H19", "group": "H", "length_ang": 1.493, "bond_order": 0.92, "charge": -0.14, "angle_from_the_leaving_atom": 156}], "other_changing_bonds": [{"atoms": "Si8–H31", "length_ang": 1.845, "bond_order": 0.54}, {"atoms": "O10–H29", "length_ang": 1.09, "bond_order": 0.55}, {"atoms": "O11–H29", "length_ang": 1.367, "bond_order": 0.29}, {"atoms": "O11–H31", "length_ang": 1.254, "bond_order": 0.38}], "other_imaginary_modes_counted_as_real_per_cm": ["16i"]}, {"point": "the products' complex", "molecules": "Si₉H₁₆O + 3 H₂O", "free_energy_at_25_C_kJ_per_mol": {"ωB97M-V": -34.4, "PBE0-D3(BJ)": -15.9, "r²SCAN-D4": -30.3, "LC-ωPBE-D3(BJ)": -24.9, "ωB97M-V in C-PCM": -32.0}, "energy_without_thermal_terms_by_ωB97M-V_kJ_per_mol": -76.8, "centre": "Si4", "centre's_charge": 0.69, "centre's_neighbours": [{"atoms": "Si4–Si8", "group": "SiH₂(Si)(Si), which leaves", "length_ang": 4.594, "bond_order": 0, "charge": 0.22}, {"atoms": "Si4–Si3", "group": "SiH₂(Si)", "length_ang": 2.348, "bond_order": 0.96, "charge": 0.19}, {"atoms": "Si4–Si5", "group": "SiH₂(Si)", "length_ang": 2.342, "bond_order": 0.97, "charge": 0.21}, {"atoms": "Si4–O13", "group": "OH", "length_ang": 1.667, "bond_order": 0.74, "charge": -0.88, "hydrogen_bonds_accepted": 1}, {"atoms": "Si4–H19", "group": "H", "length_ang": 1.493, "bond_order": 0.9, "charge": -0.15}]}], "barrier": {"at_25_C_kJ_per_mol": {"ωB97M-V": 96.8, "PBE0-D3(BJ)": 92.0, "r²SCAN-D4": 91.8, "LC-ωPBE-D3(BJ)": 105.9, "ωB97M-V in C-PCM": 106.7}, "range_over_the_methods_kJ_per_mol": 14.9, "that_range_as_percent_of_ωB97M-V's_barrier": 15, "by_ωB97M-V_it_runs": "from the separate reactants to saddle 1", "its_parts_by_ωB97M-V_kJ_per_mol": {"energy_in_a_vacuum": 106.2, "the_continuum": -43.7, "zero_point_energy": -7.3, "thermal_enthalpy": 2.5, "minus_T_times_entropy": 39.1}}, "rates": [{"celsius": 25, "barrier_by_ωB97M-V_kJ_per_mol": 96.8, "log10_of_the_rate_per_second_in_pure_water": {"ωB97M-V": -4.2, "PBE0-D3(BJ)": -3.3, "r²SCAN-D4": -3.3, "LC-ωPBE-D3(BJ)": -5.8, "ωB97M-V in C-PCM": -5.9}}, {"celsius": 80, "barrier_by_ωB97M-V_kJ_per_mol": 105.0, "log10_of_the_rate_per_second_in_pure_water": {"ωB97M-V": -2.7, "PBE0-D3(BJ)": -2.0, "r²SCAN-D4": -1.9, "LC-ωPBE-D3(BJ)": -4.0, "ωB97M-V in C-PCM": -4.1}}, {"celsius": 160, "barrier_by_ωB97M-V_kJ_per_mol": 117.0, "log10_of_the_rate_per_second_in_pure_water": {"ωB97M-V": -1.2, "PBE0-D3(BJ)": -0.6, "r²SCAN-D4": -0.6, "LC-ωPBE-D3(BJ)": -2.3, "ωB97M-V in C-PCM": -2.4}}], "net_reaction": {"about": "That bond's reaction with the neutral reagent, between separate molecules in the continuum with no explicit water, each at 1 mol/L but for water, which is pure. Against eight measured equilibria, ωB97M-V's net reactions are 28 kJ/mol (109%) too favourable for the four in which HF replaces a borate's OH, and 6 (47%) off on average for the rest.", "smiles": "O + [SiH2]1[SiH]2[SiH2][SiH]3[SiH2][SiH]1[SiH2][SiH]3[SiH2]2 >> O[SiH]1[SiH2][SiH]2[SiH2][SiH2][SiH2][SiH]([SiH2]1)[SiH2]2", "free_energy_at_25_C_kJ_per_mol": {"ωB97M-V": -41.3, "PBE0-D3(BJ)": -25.1, "r²SCAN-D4": -39.0, "LC-ωPBE-D3(BJ)": -30.2, "CCSD(T)": -32.7, "ωB97M-V in C-PCM": -43.9}, "energy_without_thermal_terms_by_ωB97M-V_kJ_per_mol": -60.9}, "other_saddles_or_held_points": {"about": "These are the structures' own B3LYP-D4 energies, with no thermal terms, above the reactants' complex. None is on the paths above.", "list": [{"between": ["the reactants' complex", "an adduct"], "is_a_saddle": true, "energy_kJ_per_mol": 97.9, "changing_bonds_ang": ["Si–O 1.94", "O–H 1.56", "O–H 1.15", "O–H 1.03", "O–H 1.28"]}, {"between": ["the reactants' complex", "the products' complex"], "is_a_saddle": true, "energy_kJ_per_mol": 112.1, "changing_bonds_ang": ["Si–Si 3.12", "Si–H 3.40", "O–H 1.03", "O–H 1.53"]}]}, "starts_in_the_search": 9272, "series": ["A bond across the dimer of a nine-atom cage cut from Si(100) and capped with H, in which what changes is the centre's groups", "Si–Si bonds of a centre with H in cages cut from silicon, in which what changes is the site", "SiH–Si across the dimer of a nine-atom cage cut from Si(100) and capped with H with each etchant"], "run_times": ["search by a learned potential (OrbMol-v2) plus a model of solvation (35 atoms): 1,016 s on 32 vCPUs (AMD EPYC).", "convergence of saddles, with the descents to their ends, by B3LYP-D4 in C-PCM water, in PySCF, 5 runs (35 atoms): 1,453 to 5,293 s each on 16 vCPUs (AMD EPYC, Intel Xeon).", "relaxation of the lowest candidates by B3LYP-D4 in C-PCM water, in PySCF, 5 runs (23 to 35 atoms): 46 to 1,324 s each on 16 vCPUs (AMD EPYC, Intel Xeon).", "vibrations by B3LYP-D4 in C-PCM water, in PySCF, 12 runs (23 to 35 atoms): 396 to 1,394 s each on 32 vCPUs (AMD EPYC, Intel Xeon).", "def2-TZVPD single points in PySCF, in four functionals in SMD water, and in ωB97M-V also in C-PCM and a vacuum, 8 runs (35 atoms): 1,249 to 1,870 s each on 8 vCPUs (AMD EPYC, Intel Xeon).", "search by a learned potential (OrbMol-v2) plus a model of solvation, 3 runs (12 to 26 atoms): 33 to 287 s each on 16 vCPUs (AMD EPYC).", "relaxation of the lowest candidates by B3LYP-D4 in C-PCM water, in PySCF, 2 runs (3 to 12 atoms): 17 to 133 s each on 4 vCPUs (AMD EPYC).", "vibrations by B3LYP-D4 in C-PCM water, in PySCF, 2 runs (3 to 12 atoms): 7 to 235 s each on 4 vCPUs (AMD EPYC, Intel Xeon).", "search by a learned potential (OrbMol-v2) plus a model of solvation (3 atoms): 10 s on 4 vCPUs (AMD EPYC).", "def2-TZVPD single points in PySCF, in four functionals in SMD water, and in ωB97M-V also in C-PCM and a vacuum, 4 runs (3 to 26 atoms): 18 to 799 s each on 4 vCPUs (AMD EPYC)."]}